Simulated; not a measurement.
{"material": "amorphous SiO₂/largely crystalline HfO₂ with an oxide layer of 50% Gd and 50% Ti", "family": "dipole layers between amorphous silica and largely crystalline hafnia", "design": {"dopant": "Gd", "codopant": "Ti", "share": 50}, "added_cations_1e14_per_cm2": {"Gd": 3.63, "Ti": 3.63}, "method": "Learned potentials made this structure. NEP89 quenched the two films, and PET-MAD relaxed them, and then, with every mass set to 25 u, melted the middle of the stack at 5000 K, held it at 3200 K for 4.5 ps, cooled it to 1400 K in 9 ps and then to 100 K, and relaxed it. r²SCAN in VASP at 420 eV (PAW, Γ point, dipole correction) then relaxed it for up to 12 steps, towards 0.12 eV/Å. Atoms tagged 0 stayed where the potentials put them, and those tagged 2 moved as one body. A threshold shift is the vacuum step of a blank, which is the same stack with a layer of HfO₂, less this stack's. The learned potential is poor for open 4f shells, so it melted Y in place of Gd, and only the DFT relaxation tells the two apart. There Gd is trivalent, with its 4f electrons held in the core, so their levels are left out of the gap. Our DFT code has no PAW file of Eu, Gd or Yb with 4f in the core, so VASP calculated these cells. The undoped ones are our DFT code's.", "check_against_measurements": "This method missed its check: for six elements, differences between mean shifts were 0.32 V off, where 0.25 was allowed and predicting no change gives 0.44. That supports a large change's direction, and not its size. The other quantities are unchecked. Measured with Gd alone, in other stacks: about −0.35 V from a cap of unknown dose, though +0.11 V without the gate's silicon overlayer (Caraveo-Frescas et al., Applied Physics Letters, 2012). Measured with Ti alone, in other stacks: about +0.25 V for 1 nm of its oxide (Maeng et al., Applied Physics Letters 96, 082905, 2010).", "limits": "There is no silicon channel, gate metal or fixed charge, and the layer was put at the interface by hand. The potentials have no explicit long-range electrostatics. PET-MAD's energies favour large dipoles more than r²SCAN's do, so it probably exaggerates differences between layers. The slab's free faces can set its gap. The melt's height is fixed by an assumed volume for each oxide, which the added thickness mostly repeats.", "note": "This is one small glass. Its step scatters from glass to glass by 0.6 to 1.2 V, depending on the layer, so only the mean of many is a prediction. A state's shares are of its weight inside VASP's PAW spheres, and another division would give other shares.", "zero_of_the_shifts": "The blank only adds HfO₂ to HfO₂, which should shift nothing, yet its vacuum step lies 0.26 ± 0.05 V from that of the stack with no layer, for an unknown cause. So the zero of these shifts is unsure by about that much, and those from the blank were mostly more negative than the measured ones.", "threshold_shift_of_all_cells_V": {"mean": -0.309, "standard_error": 0.072, "cells": 126, "mean_from_the_stack_with_no_layer": -0.04}, "r2SCAN": {"vacuum_step_hafnia_less_silica_eV": -0.863, "slab_gap_eV": 2.838, "highest_filled_state_shares": {"O": 0.93, "Si": 0.0, "Hf": 0.07, "Ti": 0.0, "Gd": 0.01}, "lowest_empty_state_shares": {"O": 0.1, "Si": 0.0, "Hf": 0.02, "Ti": 0.87, "Gd": 0.01}, "threshold_shift_V": -0.927, "largest_force_left_eV_per_angstrom": 0.101, "dopants": {"Gd": {"effective_coordination_number": 5.51, "oxygen_bond_angstrom": 2.299, "share_of_its_oxygens_on_Si": 0.4, "share_of_its_oxygens_on_Hf": 0.5}, "Ti": {"effective_coordination_number": 4.82, "oxygen_bond_angstrom": 1.919, "share_of_its_oxygens_on_Si": 0.2, "share_of_its_oxygens_on_Hf": 0.6}}, "Si_O_Si_bridges": 44, "oxygens_on_one_Si": 9, "O_O_bonds": 0}, "structure_from_the_learned_potentials": {"cell_angstrom": [10.5, 10.5, 29.0], "elements": "O O Si O Si O Si O O O O Si O Si O O Si O O O O O O Si O O O O Si O O O Si Si Si O O Si O O Si O Si O O Si Si O O Si O Si Si O Si Si O O O O O O O O O O O Si O O Si Si Hf O O Hf O Hf Hf O O O O O O Hf O Hf O O O O O Hf Hf O Hf Hf O O Hf Hf O O Hf Hf Hf O O Hf O Hf O O O O O O Hf Hf O O O Hf O Hf O O O O O O O O O O O O Hf O O O Hf Hf O O Ti Ti O O O O O O Ti O O O Gd Gd Gd O Ti O O Gd", "tags": "1110001100010010101011111100111101111010010011000101000010111001101101012222221122122222112122221221112112112121112222121212112111211111211211211111111111111111111111", "positions_angstrom": [[6.567, 2.541, 10.28], [5.773, 4.943, 12.375], [0.855, 6.023, 10.791], [10.055, 2.446, 8.954], [4.059, 4.326, 6.004], [10.076, 6.903, 7.796], [2.708, 9.532, 12.729], [1.608, 5.733, 12.235], [9.13, 8.247, 5.917], [6.52, 6.773, 7.759], [8.006, 0.011, 5.849], [4.751, 9.543, 10.601], [5.602, 4.932, 5.938], [1.937, 6.441, 5.696], [1.294, 7.247, 9.745], [5.473, 0.71, 6.587], [7.308, 5.236, 12.047], [7.048, 4.171, 7.991], [7.499, 6.842, 12.154], [9.766, 10.467, 7.702], [9.098, 0.418, 10.193], [5.464, 8.306, 9.803], [3.769, 0.115, 9.914], [3.216, 1.548, 9.411], [2.994, 5.326, 10.153], [9.936, 6.707, 11.302], [3.003, 5.303, 5.158], [2.064, 6.485, 7.321], [8.88, 0.142, 11.775], [10.122, 0.432, 12.749], [5.362, 4.971, 9.561], [3.776, 8.746, 11.694], [3.913, 1.186, 6.431], [8.612, 7.605, 11.259], [6.692, 4.03, 9.576], [7.766, 1.207, 12.285], [0.456, 2.679, 11.798], [9.46, 9.825, 6.212], [7.75, 4.795, 10.53], [7.665, 1.368, 8.044], [1.809, 9.397, 5.954], [8.084, 7.764, 9.725], [6.841, 5.403, 6.936], [6.835, 9.361, 7.963], [8.642, 9.065, 11.943], [0.534, 2.987, 10.149], [6.793, 7.977, 8.818], [0.389, 10.054, 5.428], [3.007, 0.001, 5.721], [4.975, 3.261, 13.876], [3.948, 2.685, 5.712], [3.869, 4.476, 9.125], [1.074, 7.456, 8.157], [0.328, 6.162, 5.391], [9.141, 1.09, 8.718], [9.542, 6.713, 6.269], [4.558, 2.275, 15.201], [3.537, 4.511, 7.485], [5.87, 0.041, 11.209], [5.377, 2.225, 12.679], [0.48, 4.59, 10.054], [3.166, 1.264, 7.876], [1.465, 8.93, 7.516], [3.669, 4.152, 13.536], [4.05, 2.905, 9.609], [2.218, 7.992, 5.192], [2.095, 0.339, 11.976], [6.348, 1.563, 11.576], [8.254, 5.712, 6.156], [1.766, 1.984, 9.894], [6.946, 0.243, 7.093], [0.95, 1.303, 12.613], [9.809, 8.872, 23.404], [2.805, 2.374, 21.836], [8.054, 4.778, 23.831], [8.058, 0.964, 22.316], [9.803, 2.377, 21.833], [4.556, 0.964, 22.319], [4.414, 8.65, 15.22], [8.027, 3.818, 19.801], [2.806, 7.622, 21.819], [1.057, 10.016, 23.836], [8.095, 6.565, 20.066], [8.06, 10.021, 23.837], [9.807, 5.095, 22.017], [6.308, 8.873, 23.408], [6.306, 10.349, 22.027], [1.059, 6.21, 22.299], [2.767, 5.682, 18.511], [8.012, 1.255, 20.185], [4.554, 10.02, 23.842], [1.332, 8.569, 19.045], [9.812, 7.623, 21.817], [2.808, 3.628, 23.417], [6.306, 3.631, 23.412], [8.055, 2.335, 23.788], [2.807, 4.292, 19.889], [9.805, 3.629, 23.415], [9.808, 10.349, 22.021], [4.578, 6.317, 20.263], [8.031, 10.496, 18.431], [8.046, 5.098, 18.213], [4.558, 2.333, 23.793], [2.768, 0.481, 18.121], [6.167, 7.482, 19.595], [1.057, 0.963, 22.315], [9.815, 2.66, 19.751], [1.061, 6.309, 20.281], [1.057, 7.574, 23.775], [10.015, 7.486, 19.651], [1.057, 4.772, 23.833], [2.811, 7.315, 19.565], [3.644, 10.057, 13.965], [6.812, 6.754, 17.848], [6.307, 5.096, 22.011], [8.06, 7.58, 23.77], [6.302, 2.375, 21.832], [2.809, 5.093, 22.019], [4.645, 10.377, 18.543], [8.058, 6.213, 22.297], [2.405, 8.553, 16.028], [4.558, 4.777, 23.833], [9.719, 6.479, 17.922], [2.807, 8.871, 23.407], [1.06, 3.538, 19.7], [0.836, 10.483, 18.482], [1.053, 2.33, 23.79], [10.173, 7.241, 15.389], [4.313, 8.424, 18.829], [9.636, 1.425, 18.138], [6.309, 7.626, 21.818], [6.301, 3.82, 14.716], [6.571, 9.375, 19.25], [7.929, 9.821, 16.637], [0.707, 0.992, 20.163], [4.551, 3.53, 19.575], [4.56, 7.579, 23.77], [1.573, 2.878, 16.483], [6.247, 2.578, 19.73], [2.807, 10.347, 22.023], [6.164, 7.956, 14.935], [4.841, 0.995, 20.196], [4.557, 6.212, 22.298], [6.321, 2.33, 16.315], [6.574, 3.749, 17.636], [9.504, 9.305, 19.021], [1.659, 7.532, 14.807], [10.416, 2.39, 16.502], [1.537, 1.878, 13.989], [8.345, 4.47, 13.038], [8.3, 5.438, 15.967], [1.486, 8.635, 13.278], [6.261, 1.253, 18.061], [0.598, 0.542, 16.465], [10.364, 5.612, 16.252], [3.443, 7.144, 14.125], [1.542, 5.663, 15.476], [10.136, 3.932, 15.062], [2.7, 0.931, 15.816], [3.898, 6.033, 12.137], [1.512, 4.121, 13.853], [4.695, 10.237, 16.479], [8.237, 4.024, 14.777], [8.201, 2.326, 15.641], [9.718, 3.918, 17.65], [7.923, 7.804, 16.028]]}, "structure_after_r2SCAN": {"cell_angstrom": [10.5, 10.5, 29.0], "elements": "O O Si O Si O Si O O O O Si O Si O O Si O O O O O O Si O O O O Si O O O Si Si Si O O Si O O Si O Si O O Si Si O O Si O Si Si O Si Si O O O O O O O O O O O Si O O Si Si Hf O O Hf O Hf Hf O O O O O O Hf O Hf O O O O O Hf Hf O Hf Hf O O Hf Hf O O Hf Hf Hf O O Hf O Hf O O O O O O Hf Hf O O O Hf O Hf O O O O O O O O O O O O Hf O O O Hf Hf O O Ti Ti O O O O O O Ti O O O Gd Gd Gd O Ti O O Gd", "tags": "1110001100010010101011111100111101111010010011000101000010111001101101012222221122122222112122221221112112112121112222121212112111211111211211211111111111111111111111", "positions_angstrom": [[6.632, 2.554, 10.254], [5.835, 4.782, 12.394], [0.772, 6.094, 10.812], [10.055, 2.446, 8.954], [4.059, 4.326, 6.004], [10.076, 6.903, 7.796], [2.688, 9.585, 12.644], [1.616, 5.835, 12.195], [9.13, 8.247, 5.917], [6.52, 6.773, 7.759], [8.006, 0.011, 5.849], [4.766, 9.58, 10.563], [5.602, 4.932, 5.938], [1.937, 6.441, 5.696], [1.268, 7.274, 9.751], [5.473, 0.71, 6.587], [7.354, 5.208, 12.023], [7.048, 4.171, 7.991], [7.381, 6.832, 12.1], [9.766, 10.467, 7.702], [9.093, 0.406, 10.192], [5.453, 8.312, 9.784], [3.79, 0.187, 9.923], [3.252, 1.612, 9.395], [2.989, 5.296, 10.115], [9.877, 6.783, 11.35], [3.003, 5.303, 5.158], [2.064, 6.485, 7.321], [8.86, 0.157, 11.78], [10.111, 0.421, 12.75], [5.383, 5.017, 9.593], [3.761, 8.789, 11.623], [3.913, 1.186, 6.431], [8.531, 7.642, 11.282], [6.702, 4.042, 9.569], [7.769, 1.245, 12.281], [0.383, 2.668, 11.728], [9.46, 9.825, 6.212], [7.772, 4.82, 10.495], [7.665, 1.368, 8.044], [1.809, 9.397, 5.954], [8.079, 7.788, 9.729], [6.841, 5.403, 6.936], [6.835, 9.361, 7.963], [8.537, 9.092, 11.977], [0.517, 3.058, 10.122], [6.793, 7.977, 8.818], [0.389, 10.054, 5.428], [3.007, 0.001, 5.721], [5.108, 3.476, 13.662], [3.948, 2.685, 5.712], [3.902, 4.481, 9.109], [1.074, 7.456, 8.157], [0.328, 6.162, 5.391], [9.141, 1.09, 8.718], [9.542, 6.713, 6.269], [4.618, 2.476, 15.041], [3.537, 4.511, 7.485], [5.918, 0.047, 11.154], [5.36, 2.246, 12.591], [0.404, 4.663, 10.074], [3.166, 1.264, 7.876], [1.465, 8.93, 7.516], [3.72, 4.292, 13.404], [4.182, 2.91, 9.531], [2.218, 7.992, 5.192], [2.048, 0.377, 11.88], [6.366, 1.577, 11.537], [8.254, 5.712, 6.156], [1.85, 2.2, 9.859], [6.946, 0.243, 7.093], [0.911, 1.327, 12.556], [9.853, 9.012, 23.215], [2.849, 2.515, 21.646], [8.098, 4.919, 23.641], [8.102, 1.104, 22.126], [9.847, 2.517, 21.643], [4.6, 1.104, 22.129], [4.444, 8.731, 15.118], [8.07, 3.94, 19.665], [2.85, 7.762, 21.629], [1.101, 10.156, 23.647], [8.134, 6.696, 19.909], [8.104, 10.161, 23.647], [9.851, 5.235, 21.827], [6.352, 9.013, 23.219], [6.35, 10.489, 21.837], [1.103, 6.35, 22.109], [2.803, 5.786, 18.358], [8.059, 1.379, 20.002], [4.598, 10.16, 23.652], [1.364, 8.684, 18.901], [9.856, 7.763, 21.627], [2.852, 3.768, 23.227], [6.35, 3.771, 23.222], [8.099, 2.475, 23.598], [2.86, 4.394, 19.74], [9.849, 3.769, 23.225], [9.852, 10.489, 21.831], [4.613, 6.446, 20.085], [8.087, 10.627, 18.271], [8.07, 5.202, 18.082], [4.602, 2.473, 23.603], [2.829, 0.547, 17.981], [6.206, 7.608, 19.432], [1.101, 1.104, 22.125], [9.862, 2.792, 19.586], [1.106, 6.455, 20.108], [1.101, 7.714, 23.585], [10.06, 7.622, 19.499], [1.101, 4.913, 23.643], [2.853, 7.428, 19.381], [3.649, 10.119, 13.853], [6.853, 6.853, 17.706], [6.351, 5.236, 21.821], [8.104, 7.72, 23.58], [6.346, 2.515, 21.642], [2.853, 5.233, 21.829], [4.72, 10.485, 18.384], [8.102, 6.353, 22.107], [2.481, 8.617, 15.956], [4.602, 4.917, 23.643], [9.762, 6.577, 17.806], [2.851, 9.011, 23.217], [1.1, 3.672, 19.577], [0.893, 10.584, 18.343], [1.097, 2.47, 23.6], [10.244, 7.296, 15.27], [4.367, 8.542, 18.673], [9.707, 1.523, 17.997], [6.353, 7.766, 21.628], [6.414, 3.915, 14.623], [6.633, 9.479, 19.05], [7.964, 9.991, 16.466], [0.76, 1.116, 19.995], [4.594, 3.629, 19.396], [4.604, 7.719, 23.58], [1.644, 2.99, 16.356], [6.299, 2.697, 19.552], [2.851, 10.487, 21.833], [6.19, 8.045, 14.808], [4.898, 1.103, 20.02], [4.601, 6.352, 22.108], [6.342, 2.398, 16.156], [6.644, 3.821, 17.493], [9.545, 9.417, 18.837], [1.702, 7.584, 14.736], [10.468, 2.457, 16.374], [1.533, 1.935, 13.898], [8.47, 4.534, 12.968], [8.36, 5.529, 15.887], [1.482, 8.679, 13.195], [6.314, 1.36, 17.909], [0.655, 0.636, 16.329], [10.43, 5.678, 16.197], [3.492, 7.233, 14.015], [1.626, 5.74, 15.434], [10.205, 4.015, 14.999], [2.796, 1.062, 15.692], [3.942, 6.122, 12.018], [1.587, 4.189, 13.803], [4.784, 10.372, 16.313], [8.316, 4.099, 14.728], [8.256, 2.395, 15.558], [9.763, 4.017, 17.549], [7.987, 7.935, 15.898]]}, "run_times": ["melt and quench of 2 cells with the learned potential PET-MAD, 64 runs (166 atoms): 3,699 to 5,642 s each on 4 vCPUs (AMD EPYC).", "r²SCAN relaxation in VASP, 128 runs (166 atoms): 1,316 to 18,866 s each on 16 vCPUs (AMD EPYC, Intel Xeon).", "HSE06 single point in VASP, 4 runs (166 atoms): 1,279 to 2,992 s each on 16 vCPUs (AMD EPYC, Intel Xeon)."]}